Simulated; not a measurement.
{"formula": "Al2SiO4(OH)2", "space_group": "Pnma", "property": "the elastic constants, and the bulk, shear and Young's moduli", "method": {"name": "small strains, starting from the crystal as relaxed in revPBE", "program": "our DFT code", "run_in": "revPBE", "as_run": ["Our DFT code strained the relaxed crystal, in revPBE."], "in_general": "The cell is strained slightly along each independent direction, its atoms are relaxed, and the elastic constants are read from the stresses, in the ground state's own method and magnetic order. The moduli are Hill's means for a dense polycrystal at 0 K. They say how a perfect crystal gives at first, and nothing of when it yields or breaks. Our DFT code, VASP or ABINIT gives the forces and stresses, and our own scripts fit the constants to them. Outside our DFT code they also relax the atoms, and they correct VASP's stress for its cutoff.", "caveats": ["The real crystal has each H in one of two places at random. This is an ordered model of it."]}, "notes": ["Our DFT code strained the relaxed crystal, in revPBE."], "caution": "Some of these results are doubtful; see the notes after them.", "structure": {"cell": {"a": 9.097, "b": 8.713, "c": 4.757}, "sites": [["Al", "8d", 0.1307, 0.0808, 0.0957], ["H", "8d", 0.2214, 0.1333, 0.5488], ["Si", "4c", 0.4401, 0.25, 0.895], ["O", "4c", 0.0318, 0.25, 0.3011], ["O", "4c", 0.256, 0.25, 0.9337], ["O", "8d", 0.008, 0.5963, 0.2086], ["O", "8d", 0.2487, 0.5604, 0.9061]], "relaxed_in": "revPBE", "starting_structure": "a calculated one from the Open Quantum Materials Database"}, "values": {"bulk_modulus_in_GPa": null, "shear_modulus_in_GPa": null, "Young's_modulus_in_GPa": null}, "notes_on_the_results": {"notes": ["Stiffness: a strain of about 1% moves atoms by up to 0.72 Å, too far for the stresses to be taken as linear in it, so there are no reliable elastic constants. The crystal is very soft along that motion, or unstable. Atoms of the site H move furthest, one of them roughly along [110], under the strain ε₁ = −1%, ε₄ = −1.5% (x along a and y in the plane of a and b).", "A linear fit to the stresses all the same gives, in GPa, C₁₁ = 247, C₁₂ = 33.9, C₁₃ = 149, C₂₂ = 238, C₂₃ = 57.2, C₃₃ = 243, C₄₄ = 81.4, C₅₅ = 108, C₆₆ = 84.7 (atoms relaxed under strains of about 1%, x along a and y in the plane of a and b). Hill's mean of those gives a bulk modulus of 132 GPa and a shear modulus of 83.1 GPa. These numbers may be far off, and don't count as results."]}, "run_times": {"this_calculation": ["Our DFT code, revPBE relaxation in a fixed cell for the elastic constants, 6 runs (44 atoms, 54 k-points): from 10 s (5 steps) to 36 s (9 steps) on 16 vCPUs (AMD EPYC), summing to 1.9 min."]}}